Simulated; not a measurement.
{"formula": "Rb2Cd3Cl8", "space_group": "C2/m", "property": "relaxed structure and formation energy", "method": {"name": "r²SCAN+rVV10", "program": "dft"}, "notes": ["A learned potential took the relaxation's first steps, and DFT finished it. No distortion of lower symmetry was looked for, except any that an order of spins or orbitals brings, so the crystal may be unstable against one.", "The hull is built from a list of measured and predicted phases of these elements, in the same method. Most of those were relaxed by a learned potential and then loosely by DFT, which in a few left the potential's cell as it was.", "A label such as Cd1 counts that element's sites, in the structure's order.", "The formation energy is relative to bcc Rb, hcp Cd and Cl₂ molecules.", "Our list of phases has no other structure of this formula, so none was compared.", "The gap of a halide in r²SCAN+rVV10 is typically 25 to 35% too narrow, by our tests."], "structure": {"cell": {"a": 15.538, "b": 7.809, "c": 6.774, "beta": 107.77}, "sites": [["Rb", "4i", 0.2641, 0, 0.8301], ["Cd", "2a", 0, 0, 0], ["Cd", "4h", 0, 0.2595, 0.5], ["Cl", "4i", 0.0979, 0, 0.4015], ["Cl", "4i", 0.3909, 0, 0.5401], ["Cl", "8j", 0.0963, 0.2323, 0.8898]], "relaxed_in": "r²SCAN+rVV10", "before_relaxation": {"source": "a calculated one from the Open Quantum Materials Database", "space_group": "C2/m", "cell": {"a": 15.609, "b": 7.934, "c": 6.912, "beta": 107.99}, "sites": [["Rb", "4i", 0.2679, 0, 0.8259], ["Cd", "2a", 0, 0, 0], ["Cd", "4h", 0, 0.2581, 0.5], ["Cl", "4i", 0.0978, 0, 0.4021], ["Cl", "4i", 0.3894, 0, 0.5282], ["Cl", "8j", 0.097, 0.2282, 0.8894]]}}, "values": {"formation_energy_eV_per_atom": -1.703, "energy_above_hull_meV_per_atom": 34, "cohesive_energy_eV_per_atom": 2.95, "band_gap_eV": 4.26, "gap_is_direct": false, "least_direct_gap_eV": 4.32, "density_g_per_cm3": 3.36, "volume_Å3_per_atom": 30.11, "magnetic_order": "none", "dimensions_of_bonding": 3, "is_polar": false, "nearest_neighbours_Å": {"Cd–Cl": 2.6, "Rb–Cl": 3.18}, "neighbours": {"Rb": "6 Cl at 3.18 to 3.30 Å [RbCl₆ trigonal prism]", "Cd1": "6 Cl (4 at 2.60 and 2 at 2.68 Å) [CdCl₆ octahedron, angles 85 to 95°]", "Cd2": "6 Cl (2 at 2.60, 2 at 2.62 and 2 at 2.74 Å) [CdCl₆ octahedron, angles 83 to 98°]", "Cl1": "3 Cd (1 at 2.68 and 2 at 2.74 Å) and 1 Rb at 3.24 Å", "Cl2": "2 Cd at 2.60 Å (93° apart) and 1 Rb at 3.18 Å", "Cl3": "2 Cd at 2.60 and 2.62 Å (98° apart) and 2 Rb at 3.19 and 3.30 Å"}, "shortest_distances_of_other_pairs_Å": {"Cd–Cd": 3.76}, "lowest_mixture_of_other_formulas": [{"formula": "RbCdCl3", "space_group": "Pnma", "share_of_atoms": 0.769, "formation_energy_eV_per_atom": -1.829, "structure_is_from": "the Materials Project"}, {"formula": "CdCl2", "space_group": "R-3m", "share_of_atoms": 0.231, "formation_energy_eV_per_atom": -1.429, "structure_is_from": "the Materials Project"}], "energy_above_that_mixture_meV_per_atom": 34}, "notes_on_the_results": {"notes": ["Through its 6 Cl, each Cd shares edges with 4 Cd. That count leaves out Rb.", "The relaxed crystal is itself among the listed phases, one from OQMD.", "No moments survive from a start with parallel spins.", "The band gap is indirect, from the zone-boundary point k = (0, 0, 0.5) to Γ. The least direct gap lies at Γ. Here k is in the reciprocal axes of the conventional cell."], "on_the_method": {"known_error": "On compounds with a large volume per atom in our tests, it missed measured formation enthalpies by 0.06 eV per atom and volumes by 1.7% on average. Its competing phases and elements may have used any of our builds. Put on one zero, their energies agreed within 0.13 meV per atom in nine of ten, but about one magnetic run in fifty ended in another state."}}, "run_times": {"relaxation_and_ground_state": ["The learned potential PET-MAD, first guess at the structure, which DFT may not use (13 atoms): 15 s on 4 vCPUs (AMD EPYC).", "r²SCAN+rVV10 single point (13 atoms, 30 k-points, spin-polarised): 20 s on 4 vCPUs (Intel Xeon).", "r²SCAN+rVV10 single point (13 atoms, 120 k-points): 7 s on 16 vCPUs (Intel Xeon).", "r²SCAN+rVV10 relaxation (13 atoms, 30 k-points, 5 steps): 9 s on 16 vCPUs (Intel Xeon).", "r²SCAN+rVV10 single point with band energies, 2 runs (13 atoms, 30 k-points): 9 s (bands at 26 k-points) and 11 s (bands at 79 k-points) on 16 vCPUs (Intel Xeon).", "Together these used 12 vCPU-minutes."]}}